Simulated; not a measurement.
{"material": "amorphous SiO₂/largely crystalline HfO₂ with an oxide layer of 75% Ta and 25% Sc", "family": "dipole layers between amorphous silica and largely crystalline hafnia", "design": {"dopant": "Sc", "codopant": "Ta", "share": 75}, "added_cations_1e14_per_cm2": {"Sc": 1.81, "Ta": 5.44}, "method": "Learned potentials made this structure. NEP89 quenched the two films, and PET-MAD relaxed them, and then, with every mass set to 25 u, melted the middle of the stack at 5000 K, held it at 3200 K for 4.5 ps, cooled it to 1400 K in 9 ps and then to 100 K, and relaxed it. r²SCAN at 500 eV (PAW, Γ point, dipole correction) then relaxed it for up to 12 steps, towards 0.12 eV/Å. Atoms tagged 0 stayed where the potentials put them, and those tagged 2 moved as one body. The undoped stacks' and crystalline oxides' values were calculated beforehand in the DFT code, with the same PAW files. A threshold shift is the vacuum step of a blank, which is the same stack with a layer of HfO₂, less this stack's.", "check_against_measurements": "This method missed its check: for six elements, differences between mean shifts were 0.32 V off, where 0.25 was allowed and predicting no change gives 0.44. That supports a large change's direction, and not its size. The other quantities are unchecked. Measured with Sc alone, in other stacks: −0.05 V for a whole film of its oxide, with fixed charge taken out (Adachi et al., ECS Transactions 11(4), 157, 2007).", "limits": "There is no silicon channel, gate metal or fixed charge, and the layer was put at the interface by hand. The potentials have no explicit long-range electrostatics. PET-MAD's energies favour large dipoles more than r²SCAN's do, so it probably exaggerates differences between layers. The slab's free faces can set its gap. The melt's height is fixed by an assumed volume for each oxide, which the added thickness mostly repeats.", "note": "This is one small glass. Its step scatters from glass to glass by 0.6 to 1.2 V, depending on the layer, so only the mean of many is a prediction. A state's shares are as the DFT code divides it among the atoms, and another division would give other shares.", "zero_of_the_shifts": "The blank only adds HfO₂ to HfO₂, which should shift nothing, yet its vacuum step lies 0.26 ± 0.05 V from that of the stack with no layer, for an unknown cause. So the zero of these shifts is unsure by about that much, and those from the blank were mostly more negative than the measured ones. This layer's mean shift is negative from the blank and positive from the stack with no layer, so the calculation doesn't show which way it moves a threshold.", "threshold_shift_of_all_cells_V": {"mean": -0.075, "standard_error": 0.071, "cells": 124, "mean_from_the_stack_with_no_layer": 0.193}, "r2SCAN": {"vacuum_step_hafnia_less_silica_eV": -1.822, "slab_gap_eV": 3.991, "highest_filled_state_shares": {"Si": 0.0, "O": 0.95, "Hf": 0.01, "Ta": 0.02, "Sc": 0.01}, "lowest_empty_state_shares": {"Si": 0.0, "O": 0.35, "Hf": 0.12, "Ta": 0.51, "Sc": 0.02}, "threshold_shift_V": 0.294, "largest_force_left_eV_per_angstrom": 0.108, "dopants": {"Sc": {"effective_coordination_number": 4.3, "oxygen_bond_angstrom": 2.03, "share_of_its_oxygens_on_Si": 0.11, "share_of_its_oxygens_on_Hf": 0.67}, "Ta": {"effective_coordination_number": 4.98, "oxygen_bond_angstrom": 1.941, "share_of_its_oxygens_on_Si": 0.14, "share_of_its_oxygens_on_Hf": 0.68}}, "Si_O_Si_bridges": 45, "oxygens_on_one_Si": 6, "O_O_bonds": 0}, "structure_from_the_learned_potentials": {"cell_angstrom": [10.5, 10.5, 30.0], "elements": "Si O O O O O O O O O Si O Si O O Si Si Si O O O O Si O O O O O Si O O Si O O O Si Si O O O O O O O O Si O Si O O Si Si Si O Si Si Si Si O O Si O O Si O O O Si O O Si O O O Hf Hf Hf O O Hf Hf O O O O Hf O O O Hf O O Hf O O O Hf O O Hf Hf Hf O Hf O O O O Hf O Hf O O O Hf Hf O O O O Hf O Hf O Hf O O O O Hf O O O O O O O Hf O O O O Hf Hf O O O O Ta O O O Ta Ta Ta O O O O O O O O Sc Ta O Ta Sc O O", "tags": "10111111100010110000100100100100111111000100100010111111100011001100011121121111111122221112121212122121122122222111212221212212122211211121122211111111111111111111111111", "positions_angstrom": [[6.438, 4.106, 11.806], [1.604, 3.578, 8.847], [9.106, 1.586, 9.809], [8.687, 1.839, 16.668], [8.586, 4.366, 15.51], [8.072, 9.661, 10.016], [6.797, 6.075, 17.662], [5.743, 4.686, 10.451], [5.468, 9.372, 10.68], [5.848, 6.997, 9.209], [1.526, 3.075, 7.313], [8.261, 9.441, 5.582], [7.886, 1.546, 12.639], [1.726, 1.472, 7.248], [9.579, 6.803, 12.242], [0.309, 7.151, 13.231], [8.939, 3.014, 6.228], [4.393, 4.19, 7.255], [9.164, 0.213, 7.705], [5.529, 4.785, 6.197], [2.888, 9.758, 10.352], [5.599, 0.946, 6.411], [9.341, 0.075, 6.088], [0.578, 3.196, 14.138], [7.541, 5.536, 7.767], [2.897, 3.779, 6.65], [4.398, 1.264, 10.868], [0.413, 10.182, 5.826], [8.28, 0.438, 9.026], [1.732, 7.15, 12.451], [4.138, 5.215, 8.488], [7.196, 8.347, 6.214], [1.23, 5.231, 10.769], [7.302, 8.095, 12.001], [0.43, 10.354, 10.445], [10.233, 1.255, 10.932], [1.479, 9.339, 9.7], [5.181, 3.321, 12.545], [1.435, 9.415, 8.066], [3.192, 10.084, 6.178], [8.231, 4.339, 5.525], [9.448, 1.15, 12.349], [5.116, 2.912, 7.951], [6.744, 0.899, 8.741], [8.272, 6.625, 10.037], [7.1, 5.345, 6.207], [7.702, 2.66, 7.252], [7.386, 6.855, 8.71], [1.3, 7.755, 9.985], [7.171, 6.848, 5.527], [1.631, 3.707, 10.431], [4.829, 5.857, 9.778], [2.028, 2.513, 14.383], [7.55, 2.917, 11.796], [4.352, 10.329, 10.04], [8.089, 6.711, 11.663], [6.978, 9.469, 11.222], [1.708, 10.411, 6.809], [7.702, 8.119, 7.744], [9.097, 1.572, 5.437], [3.936, 2.467, 11.897], [4.355, 3.706, 19.844], [4.488, 10.1, 8.407], [6.295, 1.896, 7.549], [7.251, 5.45, 12.311], [0.728, 2.519, 11.044], [5.653, 8.899, 6.232], [4.717, 10.113, 6.798], [10.487, 3.394, 6.739], [3.128, 3.518, 10.98], [2.015, 6.647, 10.94], [3.624, 6.488, 10.672], [4.822, 5.978, 24.563], [3.81, 5.967, 20.688], [0.026, 5.928, 18.907], [6.261, 9.481, 23.036], [6.89, 1.164, 15.968], [9.512, 7.706, 18.768], [0.72, 3.32, 16.795], [2.49, 0.627, 20.365], [5.298, 5.652, 19.267], [6.756, 0.719, 18.986], [4.323, 7.51, 18.822], [9.22, 4.404, 18.644], [2.38, 5.98, 24.512], [1.01, 2.48, 23.031], [10.072, 9.48, 24.563], [5.146, 0.731, 22.745], [6.576, 6.138, 20.804], [0.093, 9.42, 19.032], [4.754, 0.882, 15.601], [10.395, 7.73, 22.748], [8.242, 4.222, 20.542], [5.147, 7.729, 22.75], [9.168, 6.023, 20.616], [10.396, 4.231, 22.747], [2.73, 7.654, 20.406], [2.38, 2.481, 24.504], [6.884, 8.364, 18.737], [8.926, 4.229, 24.14], [6.263, 2.48, 23.041], [8.228, 0.834, 20.484], [10.072, 5.98, 24.563], [8.019, 7.761, 20.411], [6.592, 9.414, 20.998], [5.146, 4.229, 22.749], [2.422, 0.728, 22.549], [3.362, 2.329, 17.489], [1.011, 5.981, 23.037], [2.38, 9.484, 24.51], [3.674, 4.228, 24.137], [7.631, 2.483, 24.519], [7.674, 4.226, 22.556], [9.745, 0.818, 18.992], [2.542, 4.305, 20.497], [10.469, 1.322, 17.165], [7.674, 0.736, 22.556], [3.766, 9.369, 20.639], [7.673, 7.73, 22.555], [4.821, 9.479, 24.56], [3.674, 0.728, 24.135], [1.705, 2.459, 20.816], [6.26, 5.979, 23.039], [4.491, 4.807, 17.544], [3.675, 7.728, 24.138], [7.631, 9.484, 24.51], [6.739, 4.084, 19.174], [2.424, 4.232, 22.551], [1.706, 7.849, 18.619], [8.925, 7.73, 24.139], [10.074, 2.479, 24.56], [10.395, 0.73, 22.745], [4.357, 1.08, 19.742], [1.83, 4.717, 18.644], [4.821, 2.478, 24.563], [6.577, 2.362, 20.88], [9.168, 2.544, 20.855], [5.358, 9.641, 19.42], [7.631, 5.981, 24.512], [1.265, 9.467, 20.8], [1.257, 6.007, 20.797], [2.423, 7.73, 22.554], [1.011, 9.48, 23.035], [8.926, 0.73, 24.139], [7.499, 1.679, 14.189], [2.892, 3.691, 15.158], [0.093, 8.448, 14.135], [0.005, 6.003, 16.846], [2.864, 4.169, 17.008], [9.13, 9.469, 20.577], [2.921, 2.003, 13.111], [7.005, 0.278, 12.145], [5.64, 2.394, 19.135], [6.841, 7.894, 16.805], [3.286, 0.547, 16.604], [5.058, 7.668, 16.138], [6.213, 2.636, 17.262], [2.498, 9.184, 16.098], [4.251, 9.803, 17.724], [0.35, 5.921, 14.304], [6.981, 9.769, 16.429], [8.296, 7.498, 15.785], [2.641, 6.213, 16.469], [10.22, 7.972, 15.965], [10.39, 4.515, 15.46], [1.778, 1.253, 15.47], [3.358, 7.814, 17.029], [7.67, 4.265, 17.296], [10.324, 9.76, 16.962], [1.739, 0.414, 18.458]]}, "structure_after_r2SCAN": {"cell_angstrom": [10.5, 10.5, 30.0], "elements": "Si O O O O O O O O O Si O Si O O Si Si Si O O O O Si O O O O O Si O O Si O O O Si Si O O O O O O O O Si O Si O O Si Si Si O Si Si Si Si O O Si O O Si O O O Si O O Si O O O Hf Hf Hf O O Hf Hf O O O O Hf O O O Hf O O Hf O O O Hf O O Hf Hf Hf O Hf O O O O Hf O Hf O O O Hf Hf O O O O Hf O Hf O Hf O O O O Hf O O O O O O O Hf O O O O Hf Hf O O O O Ta O O O Ta Ta Ta O O O O O O O O Sc Ta O Ta Sc O O", "tags": "10111111100010110000100100100100111111000100100010111111100011001100011121121111111122221112121212122121122122222111212221212212122211211121122211111111111111111111111111", "positions_angstrom": [[6.562, 4.111, 11.736], [1.604, 3.578, 8.847], [9.149, 1.565, 9.8], [9.409, 1.485, 16.458], [9.198, 4.177, 15.639], [8.088, 9.668, 10.024], [7.409, 6.016, 17.816], [5.846, 4.674, 10.383], [5.515, 9.355, 10.709], [5.848, 6.997, 9.209], [1.526, 3.075, 7.313], [8.261, 9.441, 5.582], [7.993, 1.563, 12.605], [1.726, 1.472, 7.248], [9.65, 6.792, 12.308], [0.435, 7.128, 13.238], [8.939, 3.014, 6.228], [4.393, 4.19, 7.255], [9.164, 0.213, 7.705], [5.529, 4.785, 6.197], [2.932, 9.742, 10.356], [5.599, 0.946, 6.411], [9.341, 0.075, 6.088], [1.149, 3.125, 14.24], [7.541, 5.536, 7.767], [2.897, 3.779, 6.65], [4.515, 1.261, 10.774], [0.413, 10.182, 5.826], [8.28, 0.438, 9.026], [1.816, 7.168, 12.402], [4.138, 5.215, 8.488], [7.196, 8.347, 6.214], [1.298, 5.189, 10.798], [7.399, 8.123, 12.034], [0.471, 10.304, 10.433], [10.293, 1.212, 10.901], [1.531, 9.305, 9.69], [5.315, 3.328, 12.464], [1.435, 9.415, 8.066], [3.192, 10.084, 6.178], [8.231, 4.339, 5.525], [9.531, 1.1, 12.325], [5.116, 2.912, 7.951], [6.744, 0.899, 8.741], [8.303, 6.661, 10.036], [7.1, 5.345, 6.207], [7.702, 2.66, 7.252], [7.386, 6.855, 8.71], [1.382, 7.707, 9.935], [7.171, 6.848, 5.527], [1.69, 3.664, 10.435], [4.872, 5.827, 9.767], [2.573, 2.387, 14.489], [7.68, 2.927, 11.74], [4.403, 10.296, 10.033], [8.171, 6.737, 11.67], [7.022, 9.487, 11.251], [1.708, 10.411, 6.809], [7.702, 8.119, 7.744], [9.097, 1.572, 5.437], [4.099, 2.428, 11.839], [5.098, 3.559, 19.962], [4.488, 10.1, 8.407], [6.295, 1.896, 7.549], [7.33, 5.46, 12.28], [0.796, 2.466, 11.035], [5.653, 8.899, 6.232], [4.717, 10.113, 6.798], [10.487, 3.394, 6.739], [3.182, 3.454, 10.997], [2.08, 6.612, 10.915], [3.69, 6.435, 10.695], [5.665, 5.865, 24.654], [4.563, 5.842, 20.804], [0.763, 5.812, 18.986], [7.104, 9.368, 23.127], [7.487, 1.085, 15.966], [10.273, 7.59, 18.871], [1.343, 3.232, 16.859], [3.267, 0.497, 20.46], [6.011, 5.529, 19.376], [7.534, 0.609, 19.081], [5.052, 7.388, 18.924], [9.886, 4.352, 18.694], [3.223, 5.867, 24.603], [1.854, 2.367, 23.122], [10.916, 9.366, 24.654], [5.989, 0.618, 22.836], [7.362, 6.026, 20.884], [0.858, 9.318, 19.095], [5.348, 0.784, 15.721], [11.238, 7.617, 22.839], [8.996, 4.134, 20.609], [5.99, 7.616, 22.841], [9.957, 5.911, 20.713], [11.239, 4.118, 22.838], [3.505, 7.544, 20.498], [3.223, 2.367, 24.595], [7.658, 8.309, 18.791], [9.77, 4.115, 24.231], [7.107, 2.366, 23.132], [9.032, 0.732, 20.548], [10.916, 5.866, 24.654], [8.797, 7.661, 20.474], [7.373, 9.286, 21.075], [5.989, 4.115, 22.84], [3.265, 0.614, 22.64], [3.962, 2.205, 17.57], [1.855, 5.867, 23.128], [3.224, 9.37, 24.601], [4.517, 4.114, 24.228], [8.474, 2.369, 24.61], [8.517, 4.112, 22.647], [10.469, 0.71, 18.996], [3.294, 4.182, 20.582], [11.144, 1.184, 17.131], [8.517, 0.622, 22.647], [4.55, 9.262, 20.741], [8.516, 7.616, 22.646], [5.664, 9.366, 24.651], [4.517, 0.615, 24.226], [2.492, 2.331, 20.93], [7.104, 5.865, 23.13], [5.15, 4.655, 17.672], [4.518, 7.615, 24.229], [8.474, 9.37, 24.601], [7.458, 3.982, 19.278], [3.267, 4.118, 22.642], [2.461, 7.716, 18.709], [9.769, 7.616, 24.23], [10.918, 2.365, 24.651], [11.238, 0.616, 22.836], [5.118, 0.964, 19.796], [2.518, 4.567, 18.746], [5.665, 2.364, 24.654], [7.372, 2.253, 20.976], [9.948, 2.458, 20.884], [6.123, 9.546, 19.504], [8.474, 5.868, 24.603], [2.048, 9.347, 20.892], [2.04, 5.9, 20.894], [3.267, 7.616, 22.645], [1.854, 9.367, 23.126], [9.77, 0.616, 24.23], [7.721, 1.776, 14.17], [3.506, 3.528, 15.228], [0.323, 8.421, 14.168], [0.693, 5.9, 16.912], [3.519, 4.028, 17.085], [9.917, 9.372, 20.653], [3.277, 1.855, 13.131], [7.055, 0.31, 12.17], [6.423, 2.276, 19.254], [7.463, 7.835, 16.881], [3.912, 0.383, 16.737], [5.704, 7.494, 16.221], [6.975, 2.513, 17.37], [3.196, 9.037, 16.176], [4.963, 9.668, 17.821], [0.626, 5.905, 14.318], [7.575, 9.669, 16.401], [8.913, 7.302, 15.943], [3.308, 6.067, 16.539], [10.84, 7.844, 16.004], [10.975, 4.448, 15.53], [2.364, 1.114, 15.572], [4.022, 7.659, 17.135], [8.272, 4.286, 17.394], [11.08, 9.587, 17.044], [2.513, 0.235, 18.565]]}, "run_times": ["melt and quench of 2 cells with the learned potential PET-MAD, 64 runs (170 atoms): 2,195 to 5,505 s each on 4 vCPUs (AMD EPYC, Intel Xeon).", "r²SCAN relaxation, 126 runs (170 atoms): 146 to 971 s each on 16 vCPUs (AMD EPYC, Intel Xeon).", "HSE06 single point, 4 runs (170 atoms): 446 to 531 s each on 16 vCPUs (AMD EPYC)."]}